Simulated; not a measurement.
{"formula": "Co3Ga4", "space_group": "C2/m", "property": "orbital make-up of the electronic states", "method": {"name": "r²SCAN, with Löwdin's projections of the states", "program": "our DFT code", "known_error": "In our tests on 61 crystals, our DFT code and VASP agreed within 0.05 eV on a centre and 1 point on a share nine times in ten, but another choice of orbitals often changes a share by 10 to 60% of itself, and typically moves a centre by 0.1 eV, or by 0.3 for an early metal's d and 0.7 for a metal's p."}, "notes": ["Our DFT code projects the states on free atoms' orbitals, made orthogonal by Löwdin's method, and our own script averages over energy, so counts and shares are approximate.", "A shell's centre is the mean energy of the middle 80% of its filled states, over all its element's atoms, and its marks are the means around their 10% and 90% points. Its count includes its share of the bonds, so a formally empty shell has one too.", "Energies are from the Fermi level, and states are counted down to −12 eV, or −17 for Ga 4s and Ga 4p. A shell may have gaps between its marks, so its centre is a mean and needn't be a level. Weight in a distant band can pull a mark far out, and the centre too.", "Densities of states are of both spins, and are converged to about 5%, except beside narrow peaks and in dips. Those at the Fermi level are averaged over about 0.1 eV, so beside a steep edge they take in its tail.", "The rest of the states lies in shells that aren't named, such as most elements' outer s, or in no orbital, as between the atoms. Most metals' empty p shells aren't projected on, so their neighbours' counts and shares take in part of that weight.", "The remaining notes are on the crystal's structure and ground state.", "r²SCAN puts the magnetic metals Cr, Fe and Co too low in energy beside many of their compounds, so one that has been made can seem unstable, most of all where that element is among its competing phases.", "r²SCAN can give a metal moments that are too large, or that the real one lacks, and can choose the wrong order."], "structure": {"cell": {"a": 9.783, "b": 7.566, "c": 7.775, "beta": 106.39}, "sites": [["Co", "2a", 0, 0, 0], ["Co", "4i", 0.2287, 0, 0.6192], ["Co", "4i", 0.5077, 0, 0.3212], ["Co", "8j", 0.1429, 0.1971, 0.8568], ["Ga", "4i", 0.028, 0, 0.3398], ["Ga", "4i", 0.282, 0, 0.0865], ["Ga", "8j", 0.1058, 0.2933, 0.1559], ["Ga", "8j", 0.1488, 0.3122, 0.5642]], "relaxed_in": "r²SCAN", "starting_structure": "a guess, made by putting other elements into another crystal's structure, and relaxing or resizing it with learned potentials"}, "values": {"filled_shells": {"Co 3d": {"electrons_per_atom": 7.9, "centre_eV": -2.18, "lower_mark_eV": -4.0, "upper_mark_eV": -0.7}, "Ga 4s": {"electrons_per_atom": 1.1, "centre_eV": -6.88, "lower_mark_eV": -10.5, "upper_mark_eV": -2.7}, "Ga 4p": {"electrons_per_atom": 2.2, "centre_eV": -4.29, "lower_mark_eV": -9.1, "upper_mark_eV": -1.1}}, "states_at_the_fermi_level_per_eV_per_atom": 0.24, "mean_states_per_eV_per_atom_in_ranges_from_the_fermi_level": {"−1.5 to 0 eV": 0.78, "−0.3 to 0 eV": 0.33, "0 to 0.3 eV": 0.29, "0 to 1.5 eV": 0.47}, "shares_at_the_fermi_level_percent": {"Co 3d": 63, "Ga 4p": 28, "Ga 4s": 5, "the rest": 4}, "states_at_the_fermi_level_per_eV_per_atom_of_its_element": {"Co 3d": 0.35, "Ga 4s": 0.021, "Ga 4p": 0.11}}, "ground_state": {"method": "r²SCAN", "program": "our DFT code", "energy_above_hull_meV_per_atom": 34, "magnetic_order": "ferromagnetic"}, "notes_on_the_results": {"notes": ["Within 1.5 eV of the Fermi level the density of states, per eV and atom and averaged over about 0.1 eV, is highest (1.28) at the lower end of that range. Within 1.5 eV of the Fermi level it is lowest (0.24) at the Fermi level."]}, "run_times": {"this_property": ["Our DFT code, r²SCAN single point with density of states (21 atoms, 180 k-points, 1,089-point k-mesh for the density of states, spin-polarised): 4.4 min on 16 vCPUs (AMD EPYC)."]}}